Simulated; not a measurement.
{"material": "amorphous Al₅₈B₂₅La₁₇ oxynitride with 38% N", "family": "silicate glasses and oxynitrides", "design": {"base": "Al", "second": "B", "second_percent": 25, "third": "La", "third_percent": 17, "fourth": null, "fourth_percent": 0, "nitrogen": 38}, "nominal_atomic_percent": {"Al": 25.66, "B": 11.06, "La": 7.52, "N": 21.19, "O": 34.57}, "method": "One cell of this glass, which learned potentials quenched from the melt and DFT then relaxed. One cell's values scatter about the glass's. Springs kept the hot anions from pairing. So fast a quench leaves more disorder than a real glass has, and the composition may really crystallise or unmix. VASP then calculated the cells in r²SCAN+rVV10 at one k-point, without spin. A cell counts as relaxed if no force is over 0.15 eV/Å. A learned potential proposes how the ions follow a strain or a field, and directions in which it slides are pinned. That can leave one cell's modulus a fifth too high. The moduli are Voigt's averages, an upper bound. Neighbours are counted within 1.32 times the cation's usual distance to its three nearest anions, and their means are over the cations. The mean bond length averages each kind of bond's median. The formation energy is from the elements' crystals and molecules, whose runs had their own cutoff and k-meshes, with no correction. The electrons' responses are plain r²SCAN's. The spectrum is of independent electrons on a finer mesh, with the empty bands raised by HSE06's shift. Tauc's line is fitted where α is 30,000 to 200,000 per cm, and no gap is given where it ends well below the cells' lowest transitions. The index is at 633 nm, from ε∞ in a finite field, with that spectrum's dispersion.", "check_against_measurements": {"summary": "Against measurements on dense films and bulk glasses of oxides and oxynitrides, this method's mean error, and its root-mean-square error in a change, were: density 1% low and 5% (45 cases); Young's modulus 18% low and 21% (29 cases); index 1% high and 3% (34 cases); dielectric constant κ 3% low and 37% (76 cases); Tauc gap 13% low and 23% (31 cases, and 1 with no value). Over amorphous materials of all sorts, they were 1% high and 2% for 50 bond lengths, and 1% high and 13% for 53 coordination numbers. No formation energy or thermal conductivity was compared.", "properties": {"density": {"bar": "met", "least_change_taken_as_resolved": "12%"}, "Young's modulus": {"bar": "missed, with an error in a change of 21% (23% among films), against a bar of 11% and 64% for predicting no change", "least_change_taken_as_resolved": "26%"}, "refractive index": {"bar": "missed, with an error in a change of 4.1% among films, against a bar of 3.5% and 19% for predicting no change", "least_change_taken_as_resolved": "7%"}, "dielectric constant κ": {"bar": "missed, with an error in a change of 37% (45% among films), against a bar of 15% and 90% for predicting no change", "least_change_taken_as_resolved": "57%"}, "Tauc gap": {"bar": "missed, with an error in a change of 23%, against a bar of 9% and 39% for predicting no change", "least_change_taken_as_resolved": "26%"}, "mean bond length": {"bar": "missed, with an error in a change of 2.7% among films, against a bar of 2% and 22% for predicting no change", "least_change_taken_as_resolved": "4%"}, "mean coordination number": {"bar": "missed, with an error in a change of 13% (15% among films), against a bar of 10% and 69% for predicting no change", "least_change_taken_as_resolved": "17%"}}}, "caution": "Some of these results are doubtful; see the notes after them.", "atoms_in_the_cell": {"Al": 27, "B": 11, "La": 8, "N": 22, "O": 36}, "density_g_per_cm3": 3.583, "youngs_modulus_gpa": 98.492, "mean_coordination": 4.283, "mean_bond_length_angstrom": 1.955, "formation_energy_ev_per_atom": -2.408, "bulk_modulus_gpa": 79.887, "shear_modulus_gpa": 38.042, "failures": [], "structure_from_the_learned_potential": {"cubic_cell_side_angstrom": 10.969, "positions_angstrom": {"Al": [[5.377, 6.878, 6.438], [9.267, 10.581, 0.94], [4.101, 3.071, 3.576], [5.825, 0.839, 1.872], [8.685, 4.916, 1.914], [6.178, 3.888, 1.628], [0.462, 10.644, 3.889], [10.092, 2.671, 4.252], [8.529, 1.988, 2.098], [10.526, 3.504, 9.732], [10.364, 9.457, 6.297], [6.887, 2.59, 4.349], [10.381, 9.78, 9.339], [10.476, 5.161, 4.033], [3.597, 4.394, 7.848], [9.676, 7.06, 7.693], [0.205, 2.512, 1.813], [8.736, 6.814, 10.136], [8.315, 0.062, 4.681], [2.311, 5.608, 2.577], [1.455, 7.808, 4.427], [0.769, 6.698, 9.106], [4.987, 9.835, 7.647], [7.338, 9.028, 5.962], [0.528, 4.292, 6.884], [7.273, 5.689, 4.061], [2.48, 9.598, 5.895]], "B": [[5.223, 2.772, 6.33], [4.66, 1.594, 8.28], [3.012, 3.284, 5.638], [8.157, 9.132, 2.972], [7.214, 6.402, 8.51], [5.921, 8.191, 10.087], [3.112, 6.909, 8.13], [6.778, 0.998, 6.923], [1.704, 1.373, 4.454], [0.908, 4.783, 0.159], [1.016, 10.773, 0.249]], "La": [[1.586, 1.037, 7.84], [3.93, 10.314, 10.849], [8.215, 3.89, 7.19], [10.844, 7.625, 1.636], [7.432, 1.407, 9.842], [3.899, 6.251, 0.013], [4.982, 8.36, 3.305], [3.267, 2.777, 10.961]], "N": [[8.479, 1.715, 3.948], [8.583, 5.892, 8.521], [3.831, 6.209, 7.248], [1.755, 0.171, 5.177], [2.269, 3.741, 6.663], [3.508, 1.305, 9.08], [6.127, 1.852, 5.802], [10.057, 3.779, 2.702], [6.94, 7.257, 9.659], [10.256, 7.89, 9.389], [1.553, 5.775, 0.901], [5.69, 8.659, 6.468], [7.497, 9.402, 4.108], [10.337, 4.001, 5.501], [8.82, 9.036, 1.856], [2.431, 7.413, 9.156], [0.986, 6.211, 3.742], [5.679, 0.581, 7.921], [0.591, 1.567, 3.52], [0.729, 3.324, 0.253], [5.68, 2.5, 2.866], [4.846, 2.982, 7.675]], "O": [[7.349, 4.183, 4.901], [7.556, 10.793, 6.264], [0.074, 9.979, 0.882], [3.097, 8.434, 4.731], [6.886, 5.321, 2.383], [8.983, 6.072, 3.568], [9.003, 8.28, 6.532], [7.835, 1.724, 7.6], [3.233, 9.993, 7.37], [6.007, 6.625, 4.767], [4.408, 3.622, 5.329], [5.359, 8.195, 0.387], [5.07, 4.262, 0.4], [0.959, 10.646, 9.838], [9.974, 10.449, 4.89], [1.98, 0.533, 0.849], [0.117, 3.076, 8.129], [3.073, 4.504, 9.488], [9.149, 6.1, 0.704], [7.827, 3.351, 1.233], [0.795, 9.04, 3.305], [6.476, 5.934, 7.459], [0.214, 6.052, 7.447], [4.824, 10.444, 2.233], [8.843, 3.172, 9.625], [0.898, 8.585, 5.975], [7.569, 0.596, 1.49], [3.625, 6.784, 2.36], [5.272, 1.224, 0.251], [2.738, 2.347, 4.597], [5.293, 9.11, 9.254], [3.076, 4.01, 2.6], [9.942, 1.292, 1.326], [9.006, 10.56, 10.158], [0.226, 5.208, 9.927], [10.604, 10.388, 7.704]]}}, "structure_relaxed_by_dft": {"cubic_cell_side_angstrom": 10.962, "positions_angstrom": {"Al": [[5.363, 6.852, 6.434], [9.231, 10.561, 0.94], [4.118, 3.089, 3.58], [5.832, 0.855, 1.875], [8.678, 4.904, 1.901], [6.179, 3.898, 1.618], [0.484, 10.628, 3.87], [10.083, 2.656, 4.245], [8.543, 2.004, 2.09], [10.514, 3.516, 9.73], [10.379, 9.451, 6.276], [6.893, 2.593, 4.361], [10.373, 9.774, 9.325], [10.474, 5.143, 4.026], [3.584, 4.4, 7.832], [9.67, 7.063, 7.684], [0.216, 2.484, 1.803], [8.712, 6.824, 10.127], [8.319, 0.043, 4.672], [2.32, 5.613, 2.559], [1.489, 7.788, 4.421], [0.757, 6.702, 9.107], [4.997, 9.808, 7.676], [7.342, 9.008, 5.968], [0.526, 4.295, 6.874], [7.286, 5.692, 4.059], [2.503, 9.594, 5.885]], "B": [[5.215, 2.765, 6.334], [4.655, 1.571, 8.287], [3.009, 3.295, 5.624], [8.15, 9.094, 2.957], [7.159, 6.394, 8.516], [5.916, 8.195, 10.134], [3.085, 6.93, 8.096], [6.772, 0.989, 6.924], [1.72, 1.372, 4.443], [0.908, 4.787, 0.151], [0.988, 10.768, 0.274]], "La": [[1.598, 1.037, 7.845], [3.909, 10.339, 10.847], [8.235, 3.88, 7.202], [10.821, 7.594, 1.654], [7.443, 1.413, 9.844], [3.916, 6.266, 10.946], [4.994, 8.369, 3.255], [3.271, 2.797, 0.003]], "N": [[8.47, 1.703, 3.943], [8.54, 5.929, 8.491], [3.786, 6.209, 7.209], [1.777, 0.172, 5.163], [2.259, 3.745, 6.645], [3.501, 1.288, 9.117], [6.121, 1.85, 5.809], [10.031, 3.752, 2.687], [6.893, 7.23, 9.693], [10.236, 7.888, 9.372], [1.567, 5.776, 0.885], [5.724, 8.617, 6.537], [7.511, 9.369, 4.109], [10.334, 3.985, 5.491], [8.771, 8.997, 1.813], [2.416, 7.423, 9.139], [0.995, 6.194, 3.731], [5.681, 0.564, 7.932], [0.604, 1.569, 3.51], [0.73, 3.327, 0.256], [5.691, 2.515, 2.868], [4.802, 2.952, 7.669]], "O": [[7.362, 4.183, 4.899], [7.551, 10.784, 6.253], [0.053, 9.949, 0.89], [3.127, 8.433, 4.72], [6.893, 5.318, 2.384], [8.995, 6.069, 3.56], [9.019, 8.274, 6.511], [7.831, 1.719, 7.607], [3.25, 9.994, 7.367], [6.023, 6.628, 4.768], [4.412, 3.632, 5.336], [5.369, 8.226, 0.454], [5.075, 4.282, 0.39], [0.946, 10.657, 9.85], [9.986, 10.443, 4.869], [1.947, 0.543, 0.887], [0.106, 3.087, 8.123], [3.063, 4.503, 9.475], [9.141, 6.086, 0.69], [7.816, 3.347, 1.218], [0.82, 9.016, 3.294], [6.396, 5.866, 7.501], [0.2, 6.042, 7.442], [4.804, 10.479, 2.254], [8.826, 3.199, 9.614], [0.92, 8.587, 5.956], [7.572, 0.597, 1.494], [3.605, 6.816, 2.325], [5.285, 1.244, 0.253], [2.758, 2.348, 4.584], [5.258, 9.094, 9.295], [3.099, 4.026, 2.595], [9.938, 1.276, 1.31], [8.995, 10.551, 10.142], [0.211, 5.212, 9.922], [10.617, 10.385, 7.689]]}}, "notes_on_the_results": {"known_limit": "Over the 6 cells of amorphous Al₅₈B₂₅La₁₇ oxynitride with 38% N, 5 of the 67 B atoms have only two neighbours. The learned potential's fast quench often leaves such atoms, so boron's coordination here, and the properties that depend on it, needn't be a real glass's."}, "run_times": ["melt and quench on the learned potential PET-MAD-S 1.6 (with VASP's single points, to correct its pressure), 6 runs (97 to 104 atoms): 5,759 to 8,906 s each on 4 vCPUs (AMD EPYC).", "r²SCAN+rVV10 relaxation in VASP, 6 runs (97 to 104 atoms): 356 to 860 s each on 16 vCPUs (AMD EPYC, Intel Xeon).", "r²SCAN response to a field in VASP, 4 runs (97 to 104 atoms): 1,178 to 1,976 s each on 16 vCPUs (AMD EPYC).", "r²SCAN+rVV10 force constants in VASP, 4 runs (97 to 104 atoms): 470 to 819 s each on 16 vCPUs (AMD EPYC, Intel Xeon).", "r²SCAN+rVV10 elastic constants in VASP, 6 runs (97 to 104 atoms): 793 to 1,270 s each on 16 vCPUs (AMD EPYC, Intel Xeon).", "HSE06 levels in VASP, 4 runs (97 to 104 atoms): 128 to 216 s each on 16 vCPUs (AMD EPYC, Intel Xeon).", "r²SCAN optical spectrum in VASP, 4 runs (97 to 104 atoms): 554 to 1,091 s each on 16 vCPUs (AMD EPYC, Intel Xeon)."]}